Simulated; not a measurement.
{"formula": "Na2AgAlP2", "space_group": "Ibam", "property": "electric field gradients and quadrupole couplings", "method": {"name": "r²SCAN", "program": "dft", "known_error": "In our tests on 74 crystals, 83 quadrupole couplings of various elements lay typically 10% from the measured ones, and within 25% four times in five, though small ones can be far off."}, "notes": ["The gradients are for atoms at rest. Vzz is the tensor's principal value of largest size. A coupling is the size of eQVzz/h, for the isotope's tabulated quadrupole moment Q (Stone, IAEA, INDC(NDS)-0833, 2021).", "The remaining notes are on the crystal's structure and ground state.", "The gap in r²SCAN is typically 20 to 30% too narrow, by our tests."], "caution": "The crystal's structure or ground state is in some doubt; see the notes after the results.", "values": {"sites": {"Na": {"Vzz_1e21_V_per_m2": 0.48, "asymmetry": 0.64, "isotope": "23Na", "quadrupole_coupling_size_MHz": 1.21, "highest_NQR_line_MHz": 0.645}, "Ag": {"Vzz_1e21_V_per_m2": 2.74, "asymmetry": 0.32}, "Al": {"Vzz_1e21_V_per_m2": 0.71, "asymmetry": 0.73, "Vzz_axis": "along a", "isotope": "27Al", "quadrupole_coupling_size_MHz": 2.51, "highest_NQR_line_MHz": 0.694}, "P": {"Vzz_1e21_V_per_m2": -1.33, "asymmetry": 0.47}}}, "structure": {"cell": {"a": 5.785, "b": 13.706, "c": 5.934}, "sites": [["Na", "8j", 0.2167, 0.178, 0], ["Ag", "4a", 0, 0, 0.25], ["Al", "4b", 0.5, 0, 0.25], ["P", "8j", 0.2079, 0.3918, 0]], "relaxed_in": "r²SCAN", "starting_structure": "a calculated one, made by putting other elements into a structure from the Materials Project or the Crystallography Open Database and relaxing it with the learned potential PET-OMat"}, "ground_state": {"method": "r²SCAN", "program": "dft", "energy_above_hull_meV_per_atom": 0, "magnetic_order": "none"}, "notes_on_the_results": {"notes": ["By Löwdin's projections, Al's p orbital along the axis of Vzz holds 0.71 electrons, and the two across it 0.63 each on average. These counts move charge from anions to cations, so they compare only between sites with like neighbours, and to about 0.03 electron. In our tests an imbalance of under 0.2 electron followed the gradient poorly.", "The remaining notes are on the crystal's structure and ground state.", "Learned potentials relaxed some other structures of this formula and put them higher, and DFT didn't calculate them, so one may still be lower."]}, "run_times": {"this_property": ["r²SCAN single point with electric field gradients (12 atoms, 160 k-points): 8 s on 4 vCPUs (Intel Xeon).", "r²SCAN single point (12 atoms, 160 k-points): 16 s on 4 vCPUs (Intel Xeon).", "Together these used 96 vCPU-seconds."]}}